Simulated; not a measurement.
{"formula": "V2CrMn3", "space_group": "P4/mmm", "property": "magnetic ground state among collinear orders", "method": {"name": "r²SCAN", "program": "dft", "known_error": "On metals of V to Ni other than oxides and halides in our tests, it told rightly whether a magnet has a net moment or is an antiferromagnet in 82 of 96, made strong magnets' net moments 14% too large on average, and gave moments to 13 of 22 that have no magnetic order. Its competing phases and elements may have used any of our builds. Put on one zero, their energies agreed within 0.13 meV per atom in nine of ten, but about one magnetic run in fifty ended in another state."}, "notes": ["The moments are spins alone, and a site's is that within a sphere whose radius is about 0.4 of its atom's shortest bond.", "A label such as Mn1 counts that element's sites, in the structure's order.", "The polarisation is averaged over about 0.1 eV.", "Moments that are too large can reverse the polarisation's sign, as they do in iron.", "In our tests r²SCAN made most magnetic metals' net moments too large, a few by over half. A weak moment can be several times too large, and even a large one may not be real.", "r²SCAN's large moments on V or Mn made several metals' volumes over 5% too large in our tests."], "caution": "Some of these results are doubtful; see the notes after them.", "values": {"magnetic_order": "ferrimagnetic", "kind_of_order_is_decided_in_this_method": true, "net_moment_μB_per_formula_unit": 1.04, "magnetisation_T": 0.15, "site_moments_μB": {"V": -2.1, "Cr": -2.98, "Mn1": 2.95, "Mn2": 3.21}, "spin_polarisation_at_fermi_level_percent": 72, "list_of_orders": [{"order": "the ground state's order (spins opposed in all of the Mn2–V pairs at 2.58 Å, all of the Mn1–V pairs at 2.61 Å and all of the Cr–Mn2 pairs at 2.63 Å)", "energy_meV_per_magnetic_atom": 0}, {"order": "spins opposed in half of the Mn2–V pairs at 2.58 Å, all of the Mn1–V pairs at 2.61 Å and half of the Cr–Mn2 pairs at 2.63 Å (0.3 to 2.0 μB on V)", "energy_meV_per_magnetic_atom": 278}, {"order": "spins opposed in all of the Mn2–V pairs at 2.58 Å, all of the Mn1–V pairs at 2.61 Å and half of the Cr–Mn2 pairs at 2.63 Å (2.0 μB on only half of the V and 2.3 μB on Cr)", "energy_meV_per_magnetic_atom": 300}]}, "structure": {"cell": {"a": 3.012, "c": 9.044}, "sites": [["V", "2g", 0, 0, 0.3331], ["Cr", "1a", 0, 0, 0], ["Mn", "1d", 0.5, 0.5, 0.5], ["Mn", "2h", 0.5, 0.5, 0.1712]], "relaxed_in": "r²SCAN", "starting_structure": "a calculated one from the Alexandria database"}, "ground_state": {"method": "r²SCAN", "program": "dft", "energy_above_hull_meV_per_atom": 0}, "notes_on_the_results": {"notes": ["By their coarse meshes of k-points, the list's energies can be several meV off.", "Spins are opposed in all of the Mn2–V pairs at 2.58 Å and in all of the Mn1–V pairs at 2.61 Å.", "This is the lowest state found from 35 collinear starts. The list's distances and energies, per V or Cr or Mn atom, are from rougher runs with fewer k-points, on the structure relaxed from parallel spins. Some spins of a parallel start turned over by themselves, so there is no relaxed parallel state to compare with. The list leaves out further states, from +378 up."]}}